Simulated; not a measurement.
{"formula": "V4Pd5Pt4", "space_group": "I4/m", "property": "magnetocrystalline anisotropy and orbital moments", "method": {"name": "r²SCAN with spin–orbit coupling, in the projected form, by second variation, summed by tetrahedra, without the spins' canting", "program": "dft", "known_error": "On 20 ferromagnetic metals in our tests, given their measured structures and orders, it had the measured easy direction for 16 and the anisotropy constant within a factor of two for 10, but another order can reverse its sign. r²SCAN has no unique form for spins that can tilt. On 60 random magnets with small cells, in the DFT code but with smearing, older PAW data and coarser k-meshes, the spin–orbit part in its multicollinear form, which we trust less, differed from the projected form's by a median of 21%, and had the other sign for 6."}, "notes": ["With so heavy an element, second variation can be a third off a self-consistent result.", "The anisotropy is for 0 K, and includes the dipolar energy. We haven't tested the orbital moments against measurements.", "An element's sites are numbered as they come in the structure.", "The remaining notes are on the crystal's structure and ground state.", "r²SCAN can give a metal moments that are too large, or that the real one lacks, and can choose the wrong order."], "values": {"anisotropy_constant_MJ_per_m3": -2.27, "anisotropy_energy_meV_per_magnetic_atom": -0.67, "easy_plane_at_right_angles_to": "c", "direction_is_clear_of_the_k_point_error": true, "orbital_moments_μB": {"spins along c": {"V": 0.047, "Pd2": -0.002, "Pt": 0.002}, "spins along a": {"V": 0.045, "Pd2": -0.003, "Pt": -0.014}}}, "structure": {"cell": {"a": 9.839, "c": 3.921}, "sites": [["V", "8h", 0.1503, 0.2363, 0], ["Pd", "2a", 0, 0, 0], ["Pd", "8h", 0.3103, 0.4547, 0], ["Pt", "8h", 0.0844, 0.6239, 0]], "relaxed_in": "r²SCAN", "starting_structure": "a calculated one from the Alexandria database"}, "ground_state": {"method": "r²SCAN", "program": "dft", "energy_above_hull_meV_per_atom": 64, "magnetic_order": "antiferromagnetic"}, "notes_on_the_results": {"notes": ["In the calculated order, spins are parallel out to 2.79 Å, and opposed in all of the V–V pairs at 3.90 Å and in none at 3.92 Å. The real crystal's pattern can be another.", "Spin–orbit coupling is added to the collinear state by second variation. In r²SCAN the spin moments within atomic spheres are V ±1.50, Pt ±0.04 μB.", "The spins lie in the plane at right angles to c. Along c they cost 0.67 meV per magnetic atom more, so K = −2.27 MJ/m³, to within about 0.08 from the k-points and how they are summed.", "In meV per magnetic atom, the energy along a less that along c is made of −0.69 from spin–orbit coupling in second variation with smearing, +0.00 from removing the smearing and +0.02 from the dipolar fields between the atoms (without a sample's shape). Half the change in each element's spin–orbit energy is V +0.06, Pd −0.17, Pt −0.48. That splits what two elements cause together equally between them, and would add up to the first part if second order were exact.", "Orbital moments are means over a site's atoms, projected on orthogonalised (Löwdin) atomic orbitals, in second variation, and positive where parallel to the atom's spin.", "The dipolar part is summed over the spin density of the run without spin–orbit coupling. It leaves out each atom's field on itself, taking an atom to be all the points that lie nearest to it.", "In its projected form, r²SCAN sees the spin density only along the direction that is being tested, so a tilt of the spins away from that direction has no exchange field. Symmetry lets the spins cant when they lie along some of these directions. The projected form leaves out the energy of that canting, which can exceed the whole anisotropy, and reverse its sign.", "The finest k-mesh has 1,536 points. The directions' energies are summed on it by tetrahedra, which have no smearing but converge more slowly with the k-mesh. The density, the spin and orbital moments and the elements' shares have a Gaussian smearing of 0.1 eV. The PAW data and the cutoff, of 627 eV, are the defaults of the DFT code."]}, "run_times": {"this_property": ["r²SCAN single point (13 atoms, 192 k-points, spin-polarised): 41 s on 8 vCPUs (Intel Xeon).", "NumPy and SciPy, dipolar sum over the spin density: 6 s on 8 vCPUs (Intel Xeon).", "r²SCAN single point with force-theorem magnetic anisotropy, continued from the converged state (13 atoms, 192 k-points, 1,536-point k-mesh for the non-self-consistent bands, spin-polarised): 7.5 min on 8 vCPUs (Intel Xeon).", "Together these used 66 vCPU-minutes."]}}